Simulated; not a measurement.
{"formula": "CsC3ON3", "space_group": "P2_1/c", "property": "elastic stiffness", "method": {"name": "r²SCAN, from the stresses under strains of about 1% with the atoms relaxed, at 0 K", "program": "dft", "known_error": "In our tests of r²SCAN on semiconductors and insulators without moments, the bulk modulus was typically 6% from the measured one (167 crystals), and the shear modulus 4%, mostly too high (57)."}, "notes": ["The constants are the independent ones, in Voigt's notation, with x along a and y in the plane of a and b.", "The first three moduli are a polycrystal's, as Hill's means of Reuss's and Voigt's bounds, and they give the sound speeds and the Debye temperature. The hydrostatic bulk modulus is a single crystal's, in the limit of zero pressure. The minimum conductivity is Cahill's estimate of what vibrations alone would carry in the same solid fully disordered, at high temperature, and isn't the crystal's.", "An elastically stable crystal can still have unstable vibrations.", "The remaining notes are on the crystal's structure and ground state.", "The gap in r²SCAN is typically 20 to 30% too narrow, by our tests."], "caution": "Some of these results are doubtful; see the notes after them.", "values": {"bulk_modulus_GPa": 11.2, "shear_modulus_GPa": 5.7, "young_modulus_GPa": 14.7, "poisson_ratio": 0.28, "elastically_stable": true, "elastic_constants_GPa": {"C11": 36.5, "C12": 5.4, "C13": 12.9, "C22": 11.4, "C23": 6.5, "C33": 16.4, "C44": 5.4, "C55": 11.3, "C66": 3.4, "C15": -3.2, "C25": 0.6, "C35": -1.3, "C46": 0.8}, "density_g_per_cm3": 2.64, "hydrostatic_bulk_modulus_GPa": 9.7, "bulk_modulus_bounds_GPa": [9.7, 12.7], "shear_modulus_bounds_GPa": [4.8, 6.7], "universal_anisotropy_index": 2.2, "bulk_over_shear_modulus": 1.94, "young_moduli_along_x_y_z_GPa": [25.9, 8.7, 9.8], "linear_compressibilities_along_x_y_z_per_TPa": [7.5, 67.9, 28.3], "longitudinal_sound_speed_km_per_s": 2.67, "transverse_sound_speed_km_per_s": 1.48, "mean_sound_speed_km_per_s": 1.64, "debye_temperature_K": 187, "minimum_lattice_thermal_conductivity_W_per_m_K": 0.46}, "structure": {"cell": {"a": 7.933, "b": 12.734, "c": 5.672, "beta": 94.73}, "sites": [["Cs", "4e", 0.21, 0.1092, 0.3691], ["C", "4e", 0.1449, 0.6457, 0.5937], ["C", "4e", 0.285, 0.6312, 0.461], ["C", "4e", 0.4505, 0.6527, 0.5579], ["O", "4e", 0.3777, 0.5845, 0.1157], ["N", "4e", 0.0259, 0.6557, 0.6978], ["N", "4e", 0.2531, 0.5952, 0.236], ["N", "4e", 0.4087, 0.1668, 0.8781]], "relaxed_in": "r²SCAN", "starting_structure": "a measured one from the Crystallography Open Database"}, "ground_state": {"method": "r²SCAN", "program": "dft", "energy_above_hull_meV_per_atom": 528, "magnetic_order": "none"}, "notes_on_the_results": {"notes": ["The crystal is so anisotropic that its polycrystal's shear modulus, and what follows from that, is only a rough guide."]}, "run_times": {"this_property": ["r²SCAN relaxation in a fixed cell for the elastic constants, 9 runs (32 atoms, 36 k-points): from 28 s (6 steps) to 43 s (9 steps) on 16 vCPUs (AMD EPYC), summing to 5.2 min."]}}